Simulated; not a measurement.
{"formula": "Br", "space_group": "Cmce", "property": "relaxed structure and formation energy", "method": {"name": "r²SCAN+rVV10", "program": "dft", "known_error": "On crystals of molecules or chains in our tests, it missed measured formation enthalpies by 0.07 eV per atom and volumes by 3% on average. Its competing phases and elements may have used any of our builds. Put on one zero, their energies agreed within 0.13 meV per atom in nine of ten, but about one magnetic run in fifty ended in another state."}, "notes": ["The hull is built from a list of measured and predicted phases of these elements, in the same method. Most of those were relaxed by a learned potential and then loosely by DFT, which in a few left the potential's cell as it was."], "caution": "Some of these results are doubtful; see the notes after them.", "structure": {"cell": {"a": 6.752, "b": 4.168, "c": 8.669}, "sites": [["Br", "8f", 0, 0.1454, 0.1167]], "relaxed_in": "r²SCAN+rVV10", "before_relaxation": {"source": "a measured one from the Crystallography Open Database", "space_group": "Cmce", "cell": {"a": 6.598, "b": 4.493, "c": 8.701}, "sites": [["Br", "8f", 0, 0.1381, 0.1109]]}}, "values": {"formation_energy_eV_per_atom": 0.0, "cohesive_energy_eV_per_atom": 1.48, "band_gap_eV": 1.62, "gap_is_direct": false, "least_direct_gap_eV": 1.66, "density_g_per_cm3": 4.35, "volume_Å3_per_atom": 30.49, "magnetic_order": "none", "dimensions_of_bonding": 0, "is_polar": false, "nearest_neighbours_Å": {"Br–Br": 2.36}, "neighbours": {"Br": "1 Br at 2.36 Å"}}, "measured": ["Measured at 80 K: a = 6.598 Å, b = 4.493 Å and c = 8.701 Å (Powell et al., Molecular Physics, 1984; COD 9013117). The relaxed volume is 5.4% smaller. In the measured cell, the relaxed fractional coordinates put every atom within 0.06 Å of its measured place. One Br atom's nearest Br in the measured crystal lies at 2.29 Å, and in the relaxed one those two lie 2.36 Å apart. Either the calculation or the measurement may be at fault, since published coordinates are often much less sure than the cell.", "The measured melting point is 266 K, by thermometry during melting (Ramsay and Young, Journal of the Chemical Society, Transactions, 1886).", "Measured: cohesive energy 1.22 eV per atom (solid, 0 K).", "Measured: cohesive energy 1.22 eV per atom (solid, heat of sublimation).", "Measured: density 4.05 g/cm³ (solid, solid).", "Measured: density 4.2 g/cm³ (orthorhombic, 0 K).", "Measured: density 4.05 g/cm³ (orthorhombic, 123 K).", "Measured: volume 32.57 Å³/atom (123 K, diffraction).", "Measured: volume 32.25 Å³/atom (80 K, diffraction).", "Measured: volume 33.99 Å³/atom (250 K, diffraction)."], "notes_on_the_results": {"notes": ["DFT reaches this structure both by itself and after a learned potential has taken the relaxation's first steps. No distortion of lower symmetry was looked for, except any that an order of spins or orbitals brings, so the crystal may be unstable against one.", "Its volume ends 5% smaller and its cell's b ends 7% shorter than in the measured structure from which it began. The calculation leaves out thermal and zero-point expansion.", "The strongest bonds, judged by their lengths, form separate Br₂ groups, and the shortest contact between those is Br–Br at 3.11 Å.", "The formation energy is relative to solid Br₂.", "Learned potentials relaxed some other structures of this formula and put them higher, and DFT didn't calculate them, so one may still be lower.", "No moments survive from a start with parallel spins.", "The band gap is indirect, from Γ to the zone-boundary point k = (1, 0, 0). The least direct gap lies at Γ. Here k is in the reciprocal axes of the conventional cell.", "In our tests on crystals of molecules, so narrow a gap in r²SCAN+rVV10 was typically 25 to 40% narrower than HSE06's, which may itself be too narrow."]}, "run_times": {"relaxation_and_ground_state": ["r²SCAN+rVV10 single point, 2 runs (4 atoms, spin-polarised): 6 s (64 k-points) and 6 s (72 k-points) on 4 vCPUs (AMD EPYC).", "r²SCAN+rVV10 relaxation, 5 runs (4 atoms): from 4 s (75 k-points, 6 steps) to 8 s (64 k-points, 9 steps) on 4 vCPUs (AMD EPYC), summing to 29 s.", "r²SCAN+rVV10 single point with band energies, 2 runs (4 atoms, 108 k-points): 7 s (bands at 60 k-points) and 8 s (bands at 98 k-points) on 4 vCPUs (AMD EPYC).", "Together these used 3.7 vCPU-minutes."]}}